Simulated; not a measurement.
{"formula": "Mg3Ir3Cu2B", "space_group": "P-62m", "property": "orbital make-up of the electronic states", "method": {"name": "r²SCAN, with Löwdin's projections of the states", "program": "our DFT code", "known_error": "In our tests on 61 crystals, our DFT code and VASP agreed within 0.05 eV on a centre and 1 point on a share nine times in ten, but another choice of orbitals often changes a share by 10 to 60% of itself, and typically moves a centre by 0.1 eV, or by 0.3 for an early metal's d and 0.7 for a metal's p."}, "notes": ["Our DFT code projects the states on free atoms' orbitals, made orthogonal by Löwdin's method, and our own script averages over energy, so counts and shares are approximate.", "A shell's centre is the mean energy of the middle 80% of its filled states, over all its element's atoms, and its marks are the means around their 10% and 90% points. Its count includes its share of the bonds, so a formally empty shell has one too.", "Energies are from the Fermi level, and states are counted down to −12 eV, or −17 for B 2p. A shell may have gaps between its marks, so its centre is a mean and needn't be a level. Weight in a distant band can pull a mark far out, and the centre too.", "Densities of states are of both spins, and are converged to about 5%, except beside narrow peaks and in dips. Those at the Fermi level are averaged over about 0.1 eV, so beside a steep edge they take in its tail.", "These states are calculated without spin–orbit coupling, which would split Ir 5d."], "caution": "Some of these results are doubtful; see the notes after them.", "structure": {"cell": {"a": 6.831, "c": 2.954}, "sites": [["Mg", "3f", 0.3912, 0, 0], ["Ir", "3g", 0.7568, 0, 0.5], ["Cu", "2d", "1/3", "2/3", 0.5], ["B", "1a", 0, 0, 0]], "relaxed_in": "r²SCAN", "starting_structure": "a calculated one from the Alexandria database"}, "values": {"filled_shells": {"Ir 5d": {"electrons_per_atom": 8.3, "centre_eV": -2.59, "lower_mark_eV": -5.3, "upper_mark_eV": -0.6}, "Cu 3d": {"electrons_per_atom": 9.8, "centre_eV": -2.92, "lower_mark_eV": -3.8, "upper_mark_eV": -1.6}, "B 2p": {"electrons_per_atom": 2.6, "centre_eV": -4.81, "lower_mark_eV": -7.1, "upper_mark_eV": -1.3}}, "states_at_the_fermi_level_per_eV_per_atom": 0.37, "mean_states_per_eV_per_atom_in_ranges_from_the_fermi_level": {"−1.5 to 0 eV": 0.86, "−0.3 to 0 eV": 0.43, "0 to 0.3 eV": 0.31, "0 to 1.5 eV": 0.21}, "shares_at_the_fermi_level_percent": {"Ir 5d": 42, "Cu 3d": 9, "B 2p": 9, "the rest": 41}, "states_at_the_fermi_level_per_eV_per_atom_of_its_element": {"Ir 5d": 0.46, "Cu 3d": 0.15, "B 2p": 0.28}}, "ground_state": {"method": "r²SCAN", "program": "our DFT code", "energy_above_hull_meV_per_atom": 54, "magnetic_order": "none"}, "repeats": [{"of": "the analysis of the shells", "report": ["Our own script projected VASP's r²SCAN states of our DFT code's structure on free atoms' orbitals, made orthogonal by Löwdin's method, so counts and shares are approximate.", "Filled states per atom, of the shells that this analysis covers, with their centre, and in brackets their mean energies around the 10% and the 90% mark: Ir 5d, 8.3 electrons at −2.58 eV (−5.29 to −0.61); Cu 3d, 9.8 electrons at −2.93 eV (−3.84 to −1.58); B 2p, 2.7 electrons at −4.81 eV (−7.12 to −1.31).", "Energies are from the Fermi level, and states are counted down to −12 eV, or −17 for B 2p. A shell may have gaps between its marks, and a little weight in a distant band can pull either one far out."]}, {"of": "the analysis of the Fermi level", "report": ["Our own script projected VASP's r²SCAN states of our DFT code's structure on free atoms' orbitals, made orthogonal by Löwdin's method, so counts and shares are approximate.", "States at the Fermi level, per eV and per atom of each element: Ir 5d 0.466, Cu 3d 0.154 and B 2p 0.292. So the states there are 42% Ir 5d, 9% Cu 3d, 9% B 2p and 40% in other orbitals.", "All the states, of both spins, per eV and atom: 0.372 at the Fermi level. Below it they average 0.425 over 0.3 eV and 0.864 over 1.5 eV, and above it 0.312 and 0.214.", "Within 1.5 eV of the Fermi level, and averaged over about 0.1 eV, that density is highest (1.23) at −1.15 eV. It is lowest (0.16) at +1.00 eV."]}], "notes_on_the_results": {"notes": ["Within 1.5 eV of the Fermi level the density of states, per eV and atom and averaged over about 0.1 eV, is highest (1.22) at −1.15 eV. Within 1.5 eV of the Fermi level it is lowest (0.16) at +1.00 eV.", "The rest of the states lies in shells that aren't named, such as most elements' outer s, or in no orbital, as between the atoms. At the Fermi level it is so large that the named shells are a poor description. Most metals' empty p shells aren't projected on, so their neighbours' counts and shares take in part of that weight."]}, "run_times": {"this_property": ["Our DFT code, r²SCAN single point with density of states (9 atoms, 432 k-points, 2,662-point k-mesh for the density of states): 63 s on 4 vCPUs (AMD EPYC)."]}}